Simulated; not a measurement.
{"formula": "AgZn3F8", "space_group": "Cm", "property": "band gap and magnetic moments under pressure", "method": {"name": "r²SCAN, from cells of slightly less and more volume with the shape and atoms relaxed, at 0 K", "program": "dft", "known_error": "In our tests of r²SCAN on nine mostly stiff crystals without moments, the gap's dE/d ln V was on average 1.0 eV from the measured one and its dE/dP 7 meV per GPa, though a soft crystal's error per GPa can be many times that, and those tests say nothing of a magnet's slopes."}, "notes": ["The remaining notes are on the crystal's structure and ground state.", "r²SCAN can choose the wrong magnetic order, or give one to a crystal that really has none."], "caution": "Some of these results are doubtful; see the notes after them.", "values": {"gap_slope_with_pressure_meV_per_GPa": -21.6, "gap_slope_with_log_volume_eV": 0.94, "least_direct_gap_slope_with_log_volume_eV": 1.42, "log_moment_slope_with_log_volume": -0.05, "hydrostatic_bulk_modulus_GPa": 43.6}, "structure": {"cell": {"a": 12.468, "b": 3.994, "c": 6.457, "beta": 96.57}, "sites": [["Ag", "2a", 0, 0, 0], ["Zn", "2a", 0.1408, 0, 0.4745], ["Zn", "2a", 0.308, 0, 0.8685], ["Zn", "2a", 0.4462, 0, 0.4643], ["F", "2a", 0.1461, 0, 0.1707], ["F", "2a", 0.1538, 0, 0.783], ["F", "2a", 0.299, 0, 0.5367], ["F", "2a", 0.4052, 0, 0.1474], ["F", "2a", 0.4733, 0, 0.7868], ["F", "2a", 0.6087, 0, 0.4561], ["F", "2a", 0.8359, 0, 0.8728], ["F", "2a", 0.9716, 0, 0.4378]], "relaxed_in": "r²SCAN", "starting_structure": "a calculated one from the Alexandria database"}, "ground_state": {"method": "r²SCAN", "program": "dft", "energy_above_hull_meV_per_atom": 94, "band_gap_eV": 0.68, "magnetic_order": "ferromagnetic", "kind_of_order_is_decided_in_this_method": false}, "notes_on_the_results": {"notes": ["With 0.5% less and more volume (steps of 0.005 in ln V), and the shape and atoms relaxed, in the same magnetic order, the pressure changes by +0.210 and −0.226 GPa, which is a bulk modulus of 43.6 GPa. Each 1% of volume changes a by 0.49%, b by 0.19% and c by 0.37%, and the angles too.", "The r²SCAN gap changes by −4.7 meV when squeezed and by +4.7 meV when stretched, so dE/d ln V is 0.94 eV and dE/dP is −21.6 meV per GPa.", "The least direct gap changes by −7.2 meV when squeezed and by +6.9 meV when stretched, so its dE/d ln V is 1.42 eV and its dE/dP is −32.5 meV per GPa.", "The integral of the spin density's size, which is 0.09 μB per atom, changes by +0.03% when squeezed and by −0.02% when stretched, so d ln m/d ln V is −0.05. The net moment doesn't change.", "The usual steps of 2%, with a looser tolerance on the forces, were set aside, since their pressures changed unevenly. That may be the crystal's own response, in which case these results hold only for small changes of volume, or it may be numerical, as where a run ends in a higher electronic state.", "A slope of under 1 eV in the volume is within the method's error, so even its sign is unsure.", "The three cells that give the values were all relaxed in the DFT code. The run times, inputs and messages also cover those of the larger steps.", "The remaining notes are on the crystal's structure and ground state.", "The magnetic order is undecided, since the lowest states are too close to rank with confidence.", "The gap depends on the order: in r²SCAN and on the same k-points, another state, with opposed spins and no net moment, has a gap that is 0.05 eV wider.", "Without a U, the gap in r²SCAN of a compound with moments on an open d shell can be several times too narrow."]}, "run_times": {"this_property": ["r²SCAN relaxation in a fixed cell, 9 runs (12 atoms, 270 k-points, spin-polarised): from 25 s (4 steps) to 55 s (6 steps) on 16 vCPUs (AMD EPYC), summing to 6.9 min.", "r²SCAN single point with band energies, 3 runs (12 atoms, 270 k-points, bands at 46 k-points, spin-polarised): 18 to 22 s each on 16 vCPUs (AMD EPYC), summing to 61 s.", "r²SCAN relaxation in a fixed cell, 5 runs (12 atoms, 270 k-points, spin-polarised): from 1.9 min (2 steps) to 4.9 min (5 steps) on 4 vCPUs (Intel Xeon), summing to 15 min.", "r²SCAN single point with band energies, 3 runs (12 atoms, 270 k-points, bands at 46 k-points, spin-polarised): 76 to 96 s each on 4 vCPUs (Intel Xeon), summing to 4.2 min.", "Together these used 3.4 vCPU-hours."]}}